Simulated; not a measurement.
{"formula": "Ce2H2BrCl3", "space_group": "P3m1", "property": "refractive index and optical absorption", "method": {"name": "r²SCAN+rVV10 by independent particles, moved to HSE06's gap, without excitons, local fields, phonons or spin–orbit coupling", "program": "dft", "known_error": "We have no test on magnets, and in our tests on 54 other crystals with direct gaps over 1.2 eV, it missed the refractive index measured below the gap by 3% on average."}, "notes": ["Spin–orbit coupling, which is left out, splits a partly filled f shell, and may change the gap and this spectrum markedly.", "The onsets share the error of HSE06's gap. We have no test on such magnets, and in our tests on 44 magnetic insulators of 3d metals HSE06 missed the measured gap by 0.7 eV on average.", "Coordinates of k are in the reciprocal axes of the conventional cell.", "The remaining notes are on the crystal's structure and ground state.", "r²SCAN leaves the 4f electron of trivalent Ce at the Fermi level, which can make an insulator a metal. A partly filled 4f shell has several states in r²SCAN, and a calculation can end in one that is up to 0.1 eV per atom above the lowest.", "Beside the open 4f shell of trivalent Ce, Eu or Yb, the gap in r²SCAN+rVV10 usually opens at the 4f levels, and was 4 to 8 times too narrow in our tests on five oxides.", "r²SCAN+rVV10 can choose the wrong magnetic order, or give one to a crystal that really has none."], "caution": "The crystal's structure or ground state is in some doubt; see the notes after the results.", "values": {"refractive_index_at_long_wavelengths": 1.83, "electronic_permittivity": 3.34, "refractive_index_at_589_nm": 1.85, "refractive_index_at_589_nm_by_polarisation": {"across c": 1.89, "along c": 1.77}, "birefringence_at_long_wavelengths": 0.119, "birefringence_at_589_nm": 0.132, "abbe_number": 44, "onset_of_direct_absorption_at_1_per_μm_eV": 4.18, "onset_above_band_gap_eV": 0.06, "onset_of_direct_absorption_at_10_per_μm_eV": 4.36, "direct_absorption_at_589_nm_per_μm": 0, "efficiency_of_an_ideal_solar_cell_0.5_μm_thick_by_direct_absorption_percent": 0.0}, "structure": {"cell": {"a": 3.984, "c": 13.126}, "sites": [["Ce", "1a", 0, 0, 0], ["Ce", "1a", 0, 0, 0.4873], ["H", "1b", "1/3", "2/3", 0.4872], ["H", "1c", "2/3", "1/3", 0.9984], ["Br", "1b", "1/3", "2/3", 0.85], ["Cl", "1b", "1/3", "2/3", 0.1336], ["Cl", "1c", "2/3", "1/3", 0.3527], ["Cl", "1c", "2/3", "1/3", 0.6217]], "relaxed_in": "r²SCAN+rVV10", "starting_structure": "a calculated one from the Open Quantum Materials Database"}, "ground_state": {"method": "r²SCAN+rVV10", "program": "dft", "energy_above_hull_meV_per_atom": 0, "magnetic_order": "ferromagnetic", "kind_of_order_is_decided_in_this_method": false}, "notes_on_the_results": {"notes": ["Every transition is moved up by 3.37 eV, which makes the least direct gap 4.12 eV, as in HSE06. That is also its band gap. The spectrum's run in the DFT code moved the transitions up by 3.07 eV, and our own script moved them from there to HSE06's direct gap, keeping their dipoles and finding the change in ε₁ by the Kramers–Kronig relation.", "The transition across r²SCAN+rVV10's least direct gap, at a point near k = (0.22, 0.23, 0.01), is forbidden or nearly so: its Kane energy 2|p|²/m is under 0.01 eV. No transition at that point up to 3.0 eV higher has a mean Kane energy of 1 eV.", "Some polarisation reaches 1 per μm at 4.16 eV, and at 4.40 eV all of them do, a spread of 0.23 eV. By axis, it is first reached at 4.17 eV across c and 4.40 eV along c.", "Up to 11 eV, the mean ε₂, smoothed by 0.1 eV, has peaks of 0.97 at 4.4 eV, 0.23 at 5.2 eV, 1.1 at 7.1 eV and 2.9 at 7.9 eV.", "The mean indices, the absorption, its onsets and the efficiency are from n and k averaged over the three principal polarisations, whose permittivities are the eigenvalues of the complex tensor. The electronic permittivity is the mean of those eigenvalues in the static limit, and so needn't be the mean index squared.", "The shift exceeds the gap that it corrects, so the strength of the absorption near the edge is uncertain. Where that absorption is strong, the index is uncertain too, even at long wavelengths. In a magnet one shift for all transitions is crude, and those within an ion's own shell, which colour many such crystals, are missing. Its magnetic order, with its orbitals, has less symmetry than the given structure, and so adds to any difference between polarisations. Domains, or warmth, would average that part out. Local fields would lower the index and the absorption most for light polarised perpendicular to its layers. In our tests on four layered semiconductors, that index less the one within the layers was 0.2 to 0.6 too high, so a large birefringence may be half the real one, and a small one many times too small or of the wrong sign. r²SCAN+rVV10 misplaces the f levels of Ce, so the transitions from or to them are unreliable.", "The order of its orbitals, or a slight distortion, splits polarisations that the given structure makes alike, so the spread of the onsets is unsure, and the birefringence may owe something to that order.", "The remaining notes are on the crystal's structure and ground state.", "The magnetic order is undecided, since the runs disagree on how the lowest states rank.", "The magnetic order is in doubt, since the runs that ranked the orders may have filled the orbitals differently.", "In its magnetic order, a distortion strains the crystal by up to 0.4% and shifts atoms by up to 0.01 Å, which is averaged out in the structure that is given."]}, "run_times": {"this_property": ["HSE06 single point with band energies, with its SCF unconverged (8 atoms, 42 k-points, bands at 7 k-points, spin-polarised): 22 s on 16 vCPUs (AMD EPYC).", "HSE06 single point with band energies, 3 runs (8 atoms, 42 k-points, spin-polarised): from 8.8 min (bands at 7 k-points) to 10 min (bands at 2 k-points) on 16 vCPUs, summing to 29 min.", "PBEsol+U single point (8 atoms, 15 k-points, spin-polarised): 54 s on 4 vCPUs (Intel Xeon).", "PBEsol+U single point (8 atoms, 15 k-points, spin-polarised): 7 s on 16 vCPUs (Intel Xeon).", "PBEsol+U search for the lowest filling of the orbitals (8 atoms, 15 k-points, spin-polarised, light settings): 33 s on 4 vCPUs (Intel Xeon).", "r²SCAN+rVV10 single point with independent-particle optics, 2 runs (8 atoms, 225 k-points, spin-polarised): 2.1 min (1 k-point for the optics, 37 empty bands) and 2.6 min (59 empty bands, k·p interpolation between the k-points) on 16 vCPUs (AMD EPYC).", "Together these used 9.3 vCPU-hours.", "Of these, the runs added for an absorption spectrum (methods run: r²SCAN+rVV10) used 77 vCPU-minutes.", "A calculation may also rest on runs that weren't added for it."]}}